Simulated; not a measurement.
{"formula": "Li3Pa2PuTe6", "space_group": "C2/m", "property": "magnetic ground state among collinear orders", "method": {"name": "r²SCAN+rVV10", "program": "dft", "known_error": "On compounds of Ce, Yb and the actinides in our tests, it told rightly whether a magnet has a net moment or is an antiferromagnet in 29 of 41, and gave moments to 30 of 43 that have no magnetic order."}, "notes": ["The moments are spins alone, and a site's is that within a sphere whose radius is about 0.4 of its atom's shortest bond.", "A label such as Te1 counts that element's sites, in the structure's order.", "Few compounds of Pa have been made, so a missing competing phase is likelier than usual.", "A partly filled 5f shell has several states in r²SCAN, and a calculation can end in one that is up to 0.1 eV per atom above the lowest, with another gap and another ranking of the magnetic orders.", "The moments on protactinium and plutonium are the spins alone, without the orbital moment, which opposes the spin and is usually as large or larger. The real moments on protactinium and plutonium, and their order, may be quite different, or they may vanish. With five 5f electrons plutonium's real moment is about 1 μB at most, and with six it is zero, so a larger spin here doesn't mean a larger real moment."], "caution": "Some of these results are doubtful; see the notes after them.", "structure": {"cell": {"a": 7.45, "b": 12.894, "c": 7.615, "beta": 109.02}, "sites": [["Li", "2a", 0, 0, 0], ["Li", "4g", 0, 0.3338, 0], ["Pa", "4h", 0, 0.1659, 0.5], ["Pu", "2d", 0, 0.5, 0.5], ["Te", "4i", 0.2507, 0, 0.765], ["Te", "8j", 0.2435, 0.1693, 0.2372]], "relaxed_in": "r²SCAN+rVV10", "starting_structure": "a calculated one from the Alexandria database"}, "values": {"magnetic_order": "antiferromagnetic", "kind_of_order_is_decided_in_this_method": true, "net_moment_μB_per_formula_unit": 0.0, "site_moments_μB": {"Pa": [1.31, -1.31], "Pu": [5.25, -5.25], "Te1": [0.05, -0.05], "Te2": [0.05, -0.05]}}, "ground_state": {"method": "r²SCAN+rVV10", "program": "dft", "energy_above_hull_meV_per_atom": 31}, "notes_on_the_results": {"notes": ["By their coarse meshes of k-points, the list's energies can be several meV off.", "Spins are parallel out to 7.45 Å, and opposed in all of the Pa–Pu pairs at 7.61 Å and in all of the Pu–Pu pairs at 7.61 Å. The spins form alternating (001) layers, 7.2 Å apart.", "This is the lowest state found from 14 collinear starts. The list's distances and energies, per Pa or Pu atom, are from rougher runs with fewer k-points, on the structure relaxed from parallel spins. With the full k-points, and relaxed only where that promised a gain, this state lies 2.4 meV per Pa or Pu atom below parallel spins. Relaxing this order promised next to no gain, so its structure is the one to which the parallel start relaxed. The list leaves out further states, from +69 up.", "Spin–orbit coupling, which is left out, splits the 5f bands of protactinium and plutonium, and may change the band gap markedly.", "Its bands and formation energy have no values with spin–orbit coupling, since the further runs for that didn't find the crystal's gap again, even without the coupling.", "The sizes of their spin moments in μB with the coupling, and in brackets without it, are: Pa 1.20 (1.32), Pu 5.04 (5.25).", "In r²SCAN+rVV10, a gap as narrow as this crystal's is often half the real one, or less."]}}